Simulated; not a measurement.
{"formula": "NaLiUF6", "space_group": "P4_2nm", "property": "refractive index and optical absorption", "method": {"name": "r²SCAN+U by independent particles, moved to HSE06's gap, without excitons, local fields, phonons or spin–orbit coupling", "program": "dft", "known_error": "We have no test on magnets, and in our tests on 54 other crystals with direct gaps over 1.2 eV, it missed the refractive index measured below the gap by 3% on average."}, "notes": ["In a magnet one shift for all transitions is crude, and those within an ion's own shell, which colour many such crystals, are missing. Its magnetic order, with its orbitals, has less symmetry than the given structure, and so adds to any difference between polarisations. Domains, or warmth, would average that part out. With uranium, spin–orbit coupling could lower the edge by anything from almost nothing to about 1.2 eV, and no value from this spectrum is corrected for that. If p, d or f levels of uranium form a band edge, spin–orbit coupling mixes them, which can brighten a weak or forbidden transition, though not one that parity forbids, and can shrink the spread between polarisations. r²SCAN+U misplaces the f levels of uranium, so the transitions from or to them are unreliable.", "Spin–orbit coupling, which is left out, splits a partly filled f shell, and may change the gap and this spectrum markedly.", "The onsets share the error of HSE06's gap. We have no test on such magnets, and in our tests on four magnetic dioxides of actinides HSE06 missed the measured gap by 0.3 eV on average.", "The remaining notes are on the crystal's structure and ground state.", "The ground state's moments on uranium are the spins alone, without the orbital moments that spin–orbit coupling brings. The real moments on uranium, and their order, may be quite different, or they may vanish.", "An order of f orbitals can distort a crystal far more here than it really does.", "In our tests on UO₂, CeO₂ and CeF₃, the gap in r²SCAN+U was about 1 to 3 eV too narrow (against the measured gaps in Chen and Kaltsoyannis, J. Phys. Chem. C 126, 11426, 2022; Lukens et al., Chemical Science, 2023; and Itoh et al., Journal of Luminescence, 2009).", "With spin–orbit coupling a gap in r²SCAN+U is usually too narrow, so it needn't be nearer the real one than the gap without.", "r²SCAN+U can choose the wrong magnetic order, or give one to a crystal that really has none."], "caution": "The crystal's structure or ground state is in some doubt; see the notes after the results.", "structure": {"cell": {"a": 5.037, "c": 10.066}, "sites": [["Na", "2a", 0, 0, 0], ["Li", "2a", 0, 0, 0.3268], ["U", "2a", 0, 0, 0.6645], ["F", "4c", 0.1878, 0.1878, 0.4922], ["F", "4c", 0.1923, 0.1923, 0.1763], ["F", "4c", 0.2083, 0.2083, 0.8243]], "relaxed_in": "r²SCAN+U (U = 1 eV on uranium)", "starting_structure": "a calculated one from the Alexandria database"}, "values": {"refractive_index_at_long_wavelengths": 1.48, "electronic_permittivity": 2.2, "refractive_index_at_589_nm": 1.49, "refractive_index_at_589_nm_by_polarisation": {"across c": 1.48, "along c": 1.51}, "birefringence_at_long_wavelengths": 0.027, "birefringence_at_589_nm": 0.028, "abbe_number": 67, "onset_of_direct_absorption_at_1_per_μm_eV": 6.15, "onset_above_band_gap_eV": 2.49, "onset_of_direct_absorption_at_10_per_μm_eV": 6.72, "direct_absorption_at_589_nm_per_μm": 0, "efficiency_of_an_ideal_solar_cell_0.5_μm_thick_by_direct_absorption_percent": 0.1}, "ground_state": {"method": "r²SCAN+U", "program": "dft", "energy_above_hull_meV_per_atom": 78, "magnetic_order": "ferromagnetic", "kind_of_order_is_decided_in_this_method": false}, "notes_on_the_results": {"notes": ["Every transition is moved up by 1.40 eV, which makes the least direct gap 3.66 eV, as in HSE06. That is also its band gap.", "The transition across r²SCAN+U's least direct gap, at R, is forbidden or nearly so: its Kane energy 2|p|²/m is under 0.01 eV. No transition at that point up to 3.0 eV higher has a mean Kane energy of 1 eV.", "Direct absorption that is under 1 per μm, but can still matter in a thick piece, begins at the least direct gap of 3.66 eV.", "Some polarisation reaches 1 per μm at 6.00 eV, and at 6.46 eV all of them do, a spread of 0.47 eV. By axis, it is first reached at 6.11 eV across c and 6.36 eV along c.", "Up to 11 eV, the mean ε₂, smoothed by 0.1 eV, has peaks of 0.78 at 7.0 eV and 1.4 at 10.2 eV.", "The remaining notes are on the crystal's structure and ground state.", "The magnetic order is undecided, since the lowest states are too close to rank with confidence.", "An order of the f orbitals strains the crystal by up to 1.1% and shifts atoms by up to 0.05 Å, which is averaged out in the structure that is given."]}, "run_times": {"this_property": ["HSE06 single point with band energies, with its SCF unconverged (18 atoms, 24 k-points, bands at 7 k-points, spin-polarised): 90 s on 16 vCPUs (Intel Xeon).", "HSE06 single point with band energies, 2 runs (18 atoms, 24 k-points, bands at 7 k-points, spin-polarised): 6.4 to 6.9 min each on 16 vCPUs (Intel Xeon).", "PBEsol+U single point, 2 runs (18 atoms, 8 k-points, spin-polarised): 16 s to 2.0 min each on 4 vCPUs (Intel Xeon).", "PBEsol+U search for the lowest filling of the orbitals (18 atoms, 8 k-points, spin-polarised, light settings): 2.8 min on 4 vCPUs (Intel Xeon).", "r²SCAN+U single point with independent-particle optics, 2 runs (18 atoms, 144 k-points, spin-polarised): 2.3 min (1 k-point for the optics, 51 empty bands) and 12 min (79 empty bands, k·p interpolation between the k-points) on 16 vCPUs (Intel Xeon).", "Together these used 8.0 vCPU-hours."]}}